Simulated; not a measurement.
{"formula": "Y2ScZnN", "space_group": "P4/mmm", "property": "optical response and colour of a metal", "method": {"name": "r²SCAN", "program": "dft", "known_error": "In our tests on 21 metals, its reflectance near 633 nm missed the measured one by 4 percentage points in the median, but by 19 to 28 in copper, TiN and AuAl₂, and in an earlier test by 38 in VN."}, "notes": ["The spectrum is that of independent particles, without local fields or spin–orbit coupling. The free electrons' damping isn't calculated, but taken as 0.1 eV. The transitions between bands are smeared by 0.1 eV, and their lifetimes, which would smooth peaks and dips, are left out.", "A reflectance is a flat surface's at normal incidence, and the colour is that of its mirror reflection in daylight. They and ε are means over polarisations. The film is free-standing and has that mean ε, and the sunlight is AM1.5G. The sphere is far smaller than the wavelength, and a value for a range is a mean over photon energy.", "The lowest plasmon is taken as the first energy at which ε₁ rises through zero with an ε₂ under 2, or under 5 if that zero is sharp. The strongest peak of energy loss can lie far higher. Over 8 eV ε₁ often grazes zero, so the plasmon can be many eV wide, and another zero could have counted. Its energy hasn't been tested against measurement."], "structure": {"cell": {"a": 4.798, "c": 4.356}, "sites": [["Y", "2e", 0, 0.5, 0.5], ["Sc", "1a", 0, 0, 0], ["Zn", "1c", 0.5, 0.5, 0], ["N", "1b", 0, 0, 0.5]], "relaxed_in": "r²SCAN", "starting_structure": "a calculated one from the Alexandria database"}, "values": {"unscreened_plasma_energy_of_free_electrons_eV": 2.15, "least_unscreened_plasma_energy_over_polarisations_eV": 2.01, "polarisation_of_plasmon_and_onset": "along c", "lowest_plasmon_eV": 12.12, "interband_onset_eV": null, "reflectance_percent": {"450 nm": 47, "550 nm": 46, "633 nm": 45, "650 nm": 46}, "permittivity_at_633_nm": {"ε1": 7.1, "ε2": 16}, "interband_ε2": {"0.5 eV": 12, "0.75 eV": 17, "1 eV": 17, "1.25 eV": 15, "1.5 eV": 16, "2 eV": 16, "3 eV": 9.9, "5 eV": 5.1}, "colour_CIELAB": {"L*": 74, "a*": -3, "b*": 0, "C*": 3}, "sunlight_absorbed_by_an_opaque_piece_percent": 54, "daylight_through_a_10_nm_film_percent": 26, "width_of_hyperbolic_range_eV": 0.0, "absorption_of_a_small_sphere_in_water_um2_per_um3": {"400 to 700 nm": 17, "700 to 1350 nm": 5.1}, "mean_interband_ε2_from_800_to_2500_nm": 16}, "ground_state": {"method": "r²SCAN", "program": "dft", "energy_above_hull_meV_per_atom": 63, "magnetic_order": "none"}, "notes_on_the_results": {"notes": ["The free electrons' plasma energy is 2.15 eV (2.0 across c and 2.4 along c). The plasmon is given for light polarised along c, where the crystal conducts best. That polarisation's ε₁ first rises through zero at 0.54 eV, but with an ε₂ of 15 that is too damped to count as a plasmon. The lowest zero that is sharp, or has little loss, is the plasmon at 12.12 eV. By axis, the lowest plasmons are: 7.96 eV (a zero at 0.37 eV is too damped) across c and none under 8 eV (a zero at 0.54 eV is too damped) along c.", "Up to 8 eV, the mean ε₂ of the transitions between bands has local peaks of 17 at 0.8 eV, 18 at 2.4 eV and 7.3 at 5.8 eV. For light polarised along c, the ε₂ of the transitions between bands is already over 1 at 0.3 eV, the lowest energy that is looked at, so no onset is given. A clear window, in which it stays under 1 just above the plasmon, is looked for only where the plasmon lies under 5 eV.", "At 633 nm, depending on the polarisation, it reflects 44% across c and 48% along c, a contrast of 4 points.", "Between 0.5 and 5 eV, a small sphere of it in water absorbs with its most prominent peak at 4.60 eV, where its cross-section for each volume is 73 μm² per μm³ and ε is −1.5 + 5.4i for the polarisation that absorbs most. The sphere's plasmon needs ε₁ near −3.5 and a small ε₂.", "From 3.30 eV to 4.17 eV, ε₁ is negative for one polarisation and positive for another, and that is the widest of several such stretches. But to count as hyperbolic it has to be larger in size than ε₂ in both, and no such range is 0.05 eV wide. Within that stretch it comes nearest at 3.90 eV, where ε is −1.5 + 7.5i across c and 1.5 + 7.7i along c."]}, "run_times": {"this_property": ["r²SCAN single point with independent-particle optics (5 atoms, 588 k-points, 294-point k-mesh for the optics, 72 bands, k·p interpolation between the k-points): 37 s on 4 vCPUs (AMD EPYC)."]}}